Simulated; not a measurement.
{"formula": "Sr3SnTe4", "space_group": "P4/mmm", "property": "Seebeck coefficient against doping and temperature", "of": {"carriers": "electrons"}, "method": {"name": "Boltzmann equation at a constant relaxation time, on HSE06's bands with spin–orbit coupling, as our own script fitted them to its levels and r²SCAN's", "program": "The DFT code and BoltzTraP2 26.3.1", "known_error": "In our tests on 16 doped crystals with gaps under 1 eV in r²SCAN, it missed 66 measured coefficients by 20 μV/K in the median, and nine in ten by under 70. Our checks add no k-points between the lines that a note describes, so a value can occasionally be off by several times what they show, above all where many bands cross near an edge, as in a supercell."}, "notes": ["Each mass is that of one parabolic band with as many electrons and the same conductivity or Seebeck coefficient.", "While one sign of carrier conducts, the coefficient depends on how the relaxation time changes with energy, and not on its length. The second set of values has scattering in proportion to the density of states, which in doped crystals missed measurements by more, nearly always falling short, and sometimes had the wrong sign.", "Doping only moves the Fermi level in the static crystal's bands, which is crude at 10²¹ per cm³. Phonon drag and polarons are left out, and whether the crystal can be so doped or so heated isn't calculated.", "The remaining notes are on the crystal's structure and ground state.", "Without spin–orbit coupling, a narrow gap in r²SCAN+rVV10 of a compound of Sb, Te, Hg or Tl can be too wide as well as too narrow.", "With spin–orbit coupling a gap in r²SCAN+rVV10 is usually too narrow, so it needn't be nearer the real one than the gap without."], "caution": "Some of these results are doubtful; see the notes after them.", "structure": {"cell": {"a": 4.657, "c": 13.226}, "sites": [["Sr", "1a", 0, 0, 0], ["Sr", "2h", 0.5, 0.5, 0.2523], ["Sn", "1b", 0, 0, 0.5], ["Te", "1c", 0.5, 0.5, 0], ["Te", "1d", 0.5, 0.5, 0.5], ["Te", "2g", 0, 0, 0.2547]], "relaxed_in": "r²SCAN+rVV10", "starting_structure": "a calculated one, made by putting other elements into a structure from the Materials Project or the Crystallography Open Database and relaxing it with the learned potential PET-OMat"}, "values": {"net_doping_per_cm3": [1e+18, 1e+19, 1e+20, 1e+21], "seebeck_coefficient_microvolt_per_K": {"300 K": [-402, -210, -62, -37], "600 K": [-494, -299, -136, -66], "900 K": [-561, -372, -199, -86]}, "seebeck_coefficient_with_scattering_by_density_of_states_microvolt_per_K": {"300 K": [-357, -171, -25, -11], "600 K": [-439, -244, -70, -43], "900 K": [-485, -296, -116, -61]}, "seebeck_coefficient_by_axis_microvolt_per_K": {"a": {"300 K": [-403, -211, -62, -37], "600 K": [-494, -299, -136, -66], "900 K": [-561, -372, -199, -86]}, "c": {"300 K": [null, null, null, null], "600 K": [null, null, null, null], "900 K": [null, null, null, null]}}, "conductivity_over_relaxation_time_1e18_per_ohm_m_s": {"300 K": [0.17, 1.7, 13, 110], "600 K": [0.15, 1.4, 12, 110], "900 K": [0.13, 1.3, 12, 110]}, "conductivity_over_relaxation_time_by_axis_1e18_per_ohm_m_s": {"a": {"300 K": [0.26, 2.5, 19, 160], "600 K": [0.22, 2.1, 18, 160], "900 K": [0.2, 1.9, 18, 160]}, "c": {"300 K": [null, null, null, null], "600 K": [null, null, null, null], "900 K": [null, null, null, null]}}, "undoped_seebeck_coefficient_microvolt_per_K": {"600 K": 15, "900 K": -18}, "undoped_seebeck_coefficient_with_scattering_by_density_of_states_microvolt_per_K": {"600 K": 15, "900 K": 30}, "undoped_seebeck_coefficient_by_axis_microvolt_per_K": {"a": {"600 K": 18, "900 K": -17}, "c": {"600 K": null, "900 K": null}}, "undoped_conductivity_over_relaxation_time_1e18_per_ohm_m_s": {"600 K": 0.00035, "900 K": 0.017}, "undoped_conductivity_over_relaxation_time_by_axis_1e18_per_ohm_m_s": {"a": {"600 K": 0.00052, "900 K": 0.026}, "c": {"600 K": null, "900 K": null}}, "undoped_carriers_of_each_sign_per_cm3": {"600 K": 1200000000000000.0, "900 K": 6.8e+16}, "fermi_level_above_the_conduction_band_bottom_eV": {"300 K": [-0.06, 0.01, 0.14, 0.47], "600 K": [-0.17, -0.05, 0.12, 0.46], "900 K": [-0.31, -0.13, 0.08, 0.45]}, "conductivity_mass_in_electron_masses": {"300 K": [0.16, 0.17, 0.22, 0.26], "600 K": [0.19, 0.2, 0.23, 0.26], "900 K": [0.22, 0.22, 0.24, 0.26]}, "seebeck_mass_in_electron_masses": {"300 K": [0.49, 0.49, 0.46, 1.2], "600 K": [0.5, 0.5, 0.57, 1.1], "900 K": [0.59, 0.6, 0.69, 1.0]}, "highest_power_factor_over_relaxation_time_1e10_W_per_m_K2_s": {"300 K": 15, "600 K": 48, "900 K": 84}, "doping_at_that_power_factor_per_cm3": {"300 K": 1e+21, "600 K": 9e+20, "900 K": 7e+20}, "seebeck_coefficient_at_that_power_factor_microvolt_per_K": {"300 K": -37, "600 K": -70, "900 K": -103}, "with_a_coefficient_of_at_least_100_microvolt_per_K": {"highest_power_factor_over_relaxation_time_1e10_W_per_m_K2_s": {"300 K": 7.9, "600 K": 35}, "doping_at_that_power_factor_per_cm3": {"300 K": 2e+19, "600 K": 3e+20}, "seebeck_coefficient_at_that_power_factor_microvolt_per_K": {"300 K": -162, "600 K": -100}}, "gap_of_these_bands_eV": 1.06}, "ground_state": {"method": "r²SCAN+rVV10", "program": "dft", "energy_above_hull_meV_per_atom": 24, "magnetic_order": "none"}, "notes_on_the_results": {"notes": ["The bands are r²SCAN's, corrected by a fit to HSE06's own levels at 36 k-points. Near the edges the fit misses a point that is left out of it by about 1 meV, on average.", "The bands have a gap of 1.06 eV, against a gap of 0.86 eV in r²SCAN with spin–orbit coupling.", "The sums count the calculated bands' states within 1.2 eV of the band edges, with BoltzTraP2's limit on the Fermi function's argument (fd._FD_XMAX) set to 60. For the second set, our script finds the mean squared velocity at each energy in bins of 0.005 meV, on up to eight randomly shifted k-meshes.", "BoltzTraP2 interpolated the bands from 675 k-points that symmetry leaves distinct, and misses further points near the edges by about 1 meV. The crystal's lattice planes lie up to 13.2 Å apart, so each k-point near a band edge was put on a line of 16 across the zone, at right angles to those planes. As a check, the sums were repeated with lines of half as many, and with a Fourier series that is smoother from one line to the next, each time with other random shifts. That changes the given tables of Seebeck coefficients and conductivities by 5% or less, with a coefficient's size taken as at least 86 μV/K and at most 500. Any that it changes by over 5%, or doesn't give, is null, as is an axis's coefficient wherever its conductivity is. So is any mass or power factor that rests on one, or itself changes by over 10%, or whose best doping isn't settled. The values along an axis are null wherever it conducts under 2% as well as the best, since the fit's errors of a few meV can exceed the bands' own dispersion along it.", "The undoped values hang on the gap, and the coefficient above all on the assumption that electrons and holes have the same relaxation time. At 900 K the two sets disagree even in its sign, so the bands alone don't settle it. At 600 and 900 K they hold only for a perfect crystal, since a real one's defects can outnumber so few carriers. At 300 K so few carriers cross the gap that they aren't given.", "The values without an axis are for grains of all orientations side by side. It can conduct under 5% as well along c as it does at best, so the coefficient there is of little use, and a few carriers of the other sign can set it.", "The highest power factor is sought among the dopings of 10¹⁷ to 10²¹ per cm³ that give the coefficient the carriers' own sign, and leave the Fermi level within 0.5 eV of the gap. At 300 K it is still rising at one of those limits. At 300 and 600 K its coefficient is under 100 μV/K in size, so the carriers' own conduction of heat would leave a poor thermoelectric."]}, "run_times": {"this_property": ["r²SCAN single point, 2 runs (8 atoms): 8 s (32 k-points) and 12 s (128 k-points) on 4 vCPUs (AMD EPYC).", "r²SCAN single point with band energies, 4 runs (8 atoms, 100 k-points): from 9 s (bands at 7 k-points) to 21 s (bands at 63 k-points) on 4 vCPUs (AMD EPYC), summing to 49 s.", "r²SCAN+SOC single point with band energies, 7 runs (8 atoms, 100 k-points): from 10 s (bands at 6 k-points) to 40 s (bands at 102 k-points) on 16 vCPUs (AMD EPYC), summing to 2.4 min.", "Gaussian-process model of a hybrid's correction to the bands, 3 runs: 1 to 2 s each on 4 vCPUs, summing to 5 s.", "HSE06+SOC single point with band energies, 2 runs (8 atoms, 16 k-points, light settings): 57 s (bands at 12 k-points) and 72 s (bands at 18 k-points) on 16 vCPUs (AMD EPYC).", "r²SCAN+SOC single point with band energies, 3 runs (8 atoms, 100 k-points): from 32 s (bands at 126 k-points) to 33 s (bands at 125 k-points) on 16 vCPUs (Intel Xeon), summing to 97 s.", "BoltzTraP2, band interpolation and Boltzmann transport, 3 runs (8 atoms, 5 bands): from 22 s (480 irreducible k-points) to 29 s (675 irreducible k-points) on 4 vCPUs (AMD EPYC), summing to 77 s.", "Together these used 1.8 vCPU-hours."]}}